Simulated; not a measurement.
{"step": "Mo((CH3)3CNH)(NH3)* → Mo((CH3)3CNH)(NH2)* + H*", "face": "β-Mo₂N(001)", "about": "Part of a network of reactions for the thermal atomic layer deposition of Mo2N on itself. The slab was cut from the crystal at rev-vdW-DF2's lattice (a = 4.244, c = 7.987 Å), and is 10.3 Å thick, with its lowest 67% of atoms held and Mo and N outermost. In rev-vdW-DF2 it had the lowest surface energy of 12 endings with the film's own formula, of 8 low-index faces that aren't polar, each in its smallest cell. In rev-vdW-DF2's tests of this slab with Cl, CO and an adatom, a finer k-mesh than the energies' moved an energy of adsorption by up to 0.03 eV (1.3%), a wider cell (where the site was the same) by 0.01 eV (0.4%), and more held layers by 0.01 eV (0.6%), where the percentages are of those energies' mean size. In rev-vdW-DF2 3.5% of the bulk crystal's phonon modes are imaginary, down to 125i cm⁻¹, so it may distort, though this slab didn't. By that functional's static energies this ending would take up more N wherever the film is stable, so a lone fragment here binds to a face that would probably be partly covered. Vibrations are taken on a rigid slab, so by the reduced mass the stretch of a bond to one of its N, other than H's, can be a quarter or more too low. The film is taken to be this form of the crystal, though it may grow in another, or be amorphous.", "method": "Plane-wave PAW DFT in our DFT code. rev-vdW-DF2 made the structures and vibrations, from starts that learned potentials proposed, and r²SCAN+rVV10, optB88-vdW and RPBE are single points on those structures. optB88-vdW is close kin to rev-vdW-DF2, so their agreement shows little, and RPBE has no dispersion, so it binds large fragments too weakly. A star marks what is adsorbed. Each fragment is alone in its cell on a clean face, where a film that grows is crowded and rough. Energies are electronic, with no zero-point energy unless they say so. The slab is Mo72N36, with its lowest 72 atoms held, in a cell of 1.08 nm² by 27.5 Å, with a dipole correction. Its k-mesh is 2×2 shifted for structures and 3×3 shifted for energies, which are extrapolated from a Gaussian smearing of 0.2 eV. Each energy had a search for lower electronic states. rev-vdW-DF2's also tested for a magnet, and the other methods have spin only where it found one. Wavenumbers are with the slab held still, so by the reduced mass the stretch of a bond to one of its atoms is too low, by up to about half where that atom is much the lighter. Reactants and products are each at their lowest found, and apart, from runs that aren't among those timed here. Atoms count as bonded within 1.22 times the sum of their covalent radii plus 0.1 Å, and hollows of different stacking aren't told apart.", "search": "The learned potential PET-MAD began 18 scans and 40 guesses with the bonds half made, and refined the lowest, which it also tried at 24 other places. Another learned potential climbed from 32 copies of the lowest tops. DFT tried 4 of the lowest paths, and a lower one may exist. Moves between sites and conformers are taken to be faster than the step. One calculator jumped between all these structures, which is the likely cause of any warning on its trajectory's energy.", "known_errors": ["Against 15 barriers of small molecules on Ru, Rh, Ir and NiAl, derived from measurements (three are those of functionals that match molecular beams, one of them RPBE), the mean absolute error was 0.41 eV (46% of the mean size) in rev-vdW-DF2, 0.50 (55%) in r²SCAN+rVV10, 0.35 (39%) in optB88-vdW and 0.16 (18%) in RPBE. On average rev-vdW-DF2 put the 7 from the gas 0.56 eV (77%) too low, the 5 splittings on the surface 0.29 eV (31%) too low and the 3 recombinations 0.28 eV (22%) too high. In rev-vdW-DF2, 29 differences between them of over 0.2 eV (0.87 on average) were 58% off, and 86% had the right sign. So rev-vdW-DF2 missed our pass mark (0.2 eV and 25%, with differences under 50% off and 85% right in sign). RPBE met it. Trends between faces are barely tested. No measured case had a halogen, a precursor or a large ligand, or was on Mo or a silicide.", "In all 26 whole reactions that were checked against tabulated enthalpies (of metal halides, carbonyls and RuO₄), all four methods put the way from the gaseous precursor to the film too far uphill, by a mean 1.6 to 1.9 eV a molecule (47% to 57% of the mean size). Their spread doesn't show this error, and how it's shared among the steps is unknown.", "A random 162 steps were searched again on PET-MAD alone, about three times as hard and from another seed. In rev-vdW-DF2 its top was over 0.1 eV lower (about 14% of a typical barrier) in 24, and that much higher in 11. Only 10 of the lower ones were converged saddles that lead to the products, and those were at most 0.5 eV lower.", "As a test of the program alone, VASP made r²SCAN+rVV10 single points on the same structures for 1099 steps of smaller fragments without spin. Its barriers differed from our DFT code's by a mean 0.004 eV (0.6% of their mean size), and by at most 0.03."], "outcome": "The top is a saddle that was converged on DFT's forces, with a negative curvature along its mode. DFT relaxations from its two sides gave the structures before and after it. Those could stop at 0.05 eV/Å, so either may be a shelf and no true minimum.", "top_above_the_reactants_eV": {"rev-vdW-DF2": 0.54, "r²SCAN+rVV10": 0.59, "optB88-vdW": 0.58, "RPBE": 0.74, "range": "0.20 eV, 33% of their mean size (0.05 eV without RPBE)"}, "reaction_energy_eV": {"rev-vdW-DF2": -1.16, "r²SCAN+rVV10": -1.2, "optB88-vdW": -1.12, "RPBE": -0.91, "range": "0.29 eV, 26% of their mean size (0.08 eV without RPBE)", "signs": "agree"}, "rates": {"about": "By transition-state theory, at kT/h over the highest in free energy of the top and the two sides, with no tunnelling, diffusion or count of equivalent paths. Where two fragments meet, a constant is per site, and is to be multiplied by both coverages. The adsorbate's atoms vibrate harmonically on a rigid slab, with imaginary modes and those under 50 cm⁻¹ raised to that, which understates the entropy of what is loosely bound.", "°C": [200, 300, 400], "forward": {"rev-vdW-DF2_zero_point_change_to_the_top_eV": -0.17, "rev-vdW-DF2_prefactor_over_the_top_at_300_°C_per_s": "1.6e+12", "log10_rate_constant_per_s": {"rev-vdW-DF2": [8.3, 9.0, 9.5], "r²SCAN+rVV10": [7.7, 8.5, 9.1], "optB88-vdW": [7.8, 8.6, 9.2], "RPBE": [6.1, 7.2, 8.0], "range": [2.2, 1.8, 1.5], "range_without_RPBE": [0.6, 0.5, 0.4]}}, "backward": {"rev-vdW-DF2_zero_point_change_to_the_top_eV": 0.01, "rev-vdW-DF2_prefactor_over_the_top_at_300_°C_per_s": "1.5e+13", "log10_rate_constant_per_s": {"rev-vdW-DF2": [-5.0, -1.8, 0.5], "r²SCAN+rVV10": [-6.1, -2.7, -0.3], "optB88-vdW": [-5.1, -1.9, 0.4], "RPBE": [-4.5, -1.4, 0.8], "range": [1.6, 1.3, 1.1], "range_without_RPBE": [1.1, 0.9, 0.8]}}}, "in_rev-vdW-DF2": {"apart": {"Mo((CH3)3CNH)(NH3)*": "Mo to 4 Mo; N to 1 Mo", "Mo((CH3)3CNH)(NH2)*": "Mo to 4 Mo; N to 1 Mo (×2)", "H*": "H to 4 Mo"}, "along_the_path": {"before": {"eV_against_the_top_on_the_structures_mesh": -0.53, "parting_N17–H20_Å": 1.03, "bonded": "Mo to 4 Mo; N to 1 Mo"}, "top": {"eV_against_the_top_on_the_structures_mesh": 0.0, "parting_N17–H20_Å": 1.33, "bonded": "Mo to 4 Mo; N to 1 Mo (×2); H to 1 Mo"}, "after": {"eV_against_the_top_on_the_structures_mesh": -1.66, "parting_N17–H20_Å": 3.02, "bonded": "Mo to 4 Mo; N to 1 Mo (×2); H to 4 Mo"}}, "at_the_top": {"bonds_to_the_slab_Å": {"Mo1–Mo(s)": [2.28, 2.8, 2.84, 3.0], "N15–Mo(s)": [2.2], "N17–Mo(s)": [2.36], "H20–Mo(s)": [1.9]}, "own_bonds_Å": {"C2–C6": 1.54, "C6–C7": 1.53, "C6–C11": 1.53, "Mo1–N15": 2.1, "C6–N15": 1.5, "Mo1–N17": 2.19, "N17–H20": 1.33}, "bader_charge_e": -0.31, "bader_charges_e": {"Mo1": 0.55, "C2": 0.02, "C6": 0.34, "C7": 0.01, "C11": 0.01, "N15": -1.14, "N17": -1.11}, "work_function_eV": {"clean": 4.15, "with_it": 3.14}, "d_band_centre_of_the_bonded_atoms_when_clean_eV": -0.3, "largest_move_of_a_slab_atom_Å": 0.34, "wavenumbers_cm-1": "1133i 59 66 84 106 124 148 175 210 220 248 255 283 288 330 348 372 377 452 461 520 566 587 719 756 880 888 894 916 925 993 1010 1124 1148 1165 1196 1312 1315 1342 1367 1392 1414 1421 1432 1437 1444 1448 1504 2800 2911 2928 2953 2977 2989 2996 2999 3009 3229 3271 3377", "structure_Å": "Mo1 0.00 0.00 1.59; C2 -1.99 1.84 4.34; H3 -0.99 1.44 4.59; H4 -2.65 1.69 5.20; H5 -1.89 2.92 4.16; C6 -2.55 1.13 3.09; C7 -2.72 -0.36 3.38; H8 -3.48 -0.51 4.17; H9 -1.78 -0.81 3.74; H10 -3.04 -0.91 2.48; C11 -3.92 1.74 2.76; H12 -4.58 1.74 3.64; H13 -3.82 2.77 2.39; H14 -4.44 1.13 1.99; N15 -1.57 1.34 1.98; H16 -1.22 2.31 2.05; N17 1.45 -1.56 2.10; H18 1.07 -2.23 2.78; H19 2.31 -1.14 2.49; H20 2.11 -2.41 1.32; Mo(s) 1.10 1.14 -0.05; Mo(s) -1.67 -1.66 -0.27; Mo(s) -1.80 1.17 -0.20; Mo(s) 1.21 -1.80 -0.24"}}, "doubts": ["Some of these results are doubtful; see the notes after them."], "notes_on_the_results": {"doubts": ["Mo((CH3)3CNH)(NH2)* had the program's warning on its electronic state: density in vacuum.", "The top had the program's warning on its electronic state: density in vacuum."]}, "run_times": ["a search for a fragment's poses with the learned potential PET-MAD (128 atoms): 1,036 s on 16 vCPUs (AMD EPYC).", "a search for a step's saddles with the learned potential PET-MAD (128 atoms): 1,375 s on 16 vCPUs (AMD EPYC).", "rev-vdW-DF2 search for a saddle and its ends in our DFT code, with the learned potential PET-MAD choosing the steps, 2 runs (128 atoms): 1,603 to 2,565 s each on 16 vCPUs (AMD EPYC, Intel Xeon).", "rev-vdW-DF2 relaxation of a slab in our DFT code (108 atoms): 56 s on 16 vCPUs (AMD EPYC).", "rev-vdW-DF2 single point on a slab in our DFT code, with a search for lower electronic states, 3 runs (108 to 128 atoms): 31 to 1,487 s each on 16 vCPUs (AMD EPYC, Intel Xeon).", "r²SCAN+rVV10 single point on a slab in our DFT code, with a search for lower electronic states, 2 runs (108 to 128 atoms): 227 to 339 s each on 16 vCPUs (AMD EPYC, Intel Xeon).", "optB88-vdW single point on a slab in our DFT code, with a search for lower electronic states, 2 runs (108 to 128 atoms): 95 to 110 s each on 16 vCPUs (Intel Xeon).", "RPBE single point on a slab in our DFT code, with a search for lower electronic states, 2 runs (108 to 128 atoms): 122 to 139 s each on 16 vCPUs (AMD EPYC, Intel Xeon).", "searches for saddles and their ends with a learned potential, and not DFT (128 atoms): 20 s on one shared H100.", "rev-vdW-DF2 force constants of an adsorbate by finite differences in our DFT code, 4 runs (128 atoms): 844 to 1,115 s each on 16 vCPUs (AMD EPYC, Intel Xeon)."]}